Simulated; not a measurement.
{"formula": "TlYSeS", "space_group": "P6_3mc", "property": "effective masses", "method": {"name": "r²SCAN+rVV10 without spin–orbit coupling or phonons, as the bare bands' conductivity masses, averaged over each edge's carriers at 300 K", "program": "The DFT code and BoltzTraP2 26.3.1", "known_error": "Without spin–orbit coupling, masses in compounds of Tl, Pb, Bi, Po or At can be far off, and in our tests on two lead chalcogenides were about four times the measured ones or more."}, "notes": ["A carrier's mass is the harmonic mean over directions.", "The distance to the next band is the least at one k-point, among the states within 0.1 eV of the edge.", "Spin–orbit coupling on its heavy atoms can change the masses markedly.", "The remaining notes are on the crystal's structure and ground state.", "The gap in r²SCAN+rVV10 is typically 20 to 30% too narrow, by our tests.", "With spin–orbit coupling a gap in r²SCAN+rVV10 is usually too narrow, so it needn't be nearer the real one than the gap without."], "structure": {"cell": {"a": 4.057, "c": 15.222}, "sites": [["Tl", "2b", "1/3", "2/3", 0], ["Y", "2a", 0, 0, 0.2448], ["Se", "2b", "1/3", "2/3", 0.3537], ["S", "2b", "1/3", "2/3", 0.651]], "relaxed_in": "r²SCAN+rVV10", "starting_structure": "a calculated one from the Open Quantum Materials Database"}, "values": {"electron_mass_mₑ": 0.63, "electron_density_of_states_mass_mₑ": 1.0, "effective_density_of_conduction_states_at_300_K_per_cm3": 2.7e+19, "conduction_bottom_at": "K", "distance_to_the_next_conduction_band_eV": 0.15, "hole_mass_mₑ": 0.35, "hole_masses_by_direction_mₑ": {"in the ab plane": 0.55, "along c": 0.2}, "hole_density_of_states_mass_mₑ": 0.38, "effective_density_of_valence_states_at_300_K_per_cm3": 5.8e+18, "valence_top_at": "Γ", "distance_to_the_next_valence_band_eV": 0.79}, "ground_state": {"method": "r²SCAN+rVV10", "program": "dft", "energy_above_hull_meV_per_atom": 5, "magnetic_order": "none"}, "run_times": {"this_property": ["r²SCAN+rVV10 single point with band energies, 2 runs (8 atoms, 72 k-points): 8 s (bands at 28 k-points) and 10 s (bands at 51 k-points) on 4 vCPUs (AMD EPYC).", "r²SCAN+rVV10 single point with band energies, 4 runs (8 atoms, 72 k-points): from 7 s (bands at 143 k-points) to 24 s (bands at 320 k-points) on 16 vCPUs, summing to 75 s.", "BoltzTraP2, band interpolation and Boltzmann transport (8 atoms, 5 bands, 418 irreducible k-points): 26 s on 4 vCPUs (AMD EPYC).", "Together these used 23 vCPU-minutes."]}}